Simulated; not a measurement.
{"fragment": "OOH", "formula": "HO2", "covered_by": "(EtCp)*, 4 in the cell, or 2.3 a nm²", "abbreviations": {"EtCp": "ethylcyclopentadienyl, C7H9"}, "face": "Mo(110)", "about": "Part of a network of reactions for the thermal atomic layer deposition of Mo on itself. The slab was cut from the crystal at rev-vdW-DF2's lattice (a = 3.149 Å), and is 6.7 Å thick, with its lowest 50% of atoms held. In rev-vdW-DF2's tests of this slab with Cl, CO and an adatom, a finer k-mesh than the energies' moved an energy of adsorption by up to 0.03 eV (1.5%), a wider cell (where the site was the same) by 0.02 eV (0.8%), and more held layers by 0.02 eV (0.9%), where the percentages are of those energies' mean size. ", "method": "Plane-wave PAW DFT in our DFT code. rev-vdW-DF2 made the structures and vibrations, from starts that learned potentials proposed, and r²SCAN+rVV10, optB88-vdW and RPBE are single points on those structures. optB88-vdW is close kin to rev-vdW-DF2, so their agreement shows little. RPBE has no dispersion, so it binds large fragments too weakly, to the slab and to each other. A star marks what is adsorbed. Energies are electronic, with no zero-point energy unless they say so. PET-MAD ran with D3 dispersion. The slab is Mo100, with its lowest 50 atoms held, in a cell of 1.75 nm² by 25 Å, with a dipole correction. Its k-mesh is 2×2 shifted for structures and 3×3 for energies, which are extrapolated from a Gaussian smearing of 0.2 eV. Each energy had a search for lower electronic states. rev-vdW-DF2's also tested for a magnet, and the other methods have spin only where it found one. In a bond or a structure the slab's atoms are marked (s) and the layer's (l), and z is from the slab's highest atom under the layer alone. Atoms count as bonded within 1.22 times the sum of their covalent radii plus 0.1 Å, and hollows of different stacking aren't told apart. Wavenumbers are with the slab held still, so by the reduced mass the stretch of a bond to one of its atoms is too low, by up to about half where that atom is much the lighter. The layer is held still too, so the stretch of a heavy atom's bond to one of its light atoms can be several times too low. The layer's copies are spectators, and whatever the equation names is added to them. Every structure has that same count, which stay whole on the slab but are arranged anew, and its energy is taken against the layer alone, as its own search arranged it, which needn't be the lowest way. What is added can squeeze the spectators into the rest of a small cell, which can cost more than on a wide face at this coverage. Only a metal atom that is added, bare or in a complex, may bond to spectators, and not if one of its ligands is their like. Any other bond to one counts as another species, and so as another step. Whether such a layer would form, or last at a process's temperature, isn't tested here.", "the_layer_alone_in_rev-vdW-DF2": {"copies_by_their_bonds": {"C to 1 Mo; C to 2 Mo (×4)": 3, "C to 1 Mo (×2); C to 2 Mo; C to 3 Mo (×2)": 1}}, "known_errors": ["Against 9 binding energies of H, O and small molecules on Ru, Rh and Ir, derived from measurements, the mean absolute error was 0.33 eV (29% of the mean size) in rev-vdW-DF2, 0.49 (43%) in r²SCAN+rVV10, 0.33 (29%) in optB88-vdW and 0.29 (25%) in RPBE. In rev-vdW-DF2, all of them were too strong. RPBE's error is mostly that of NH₃ and two alkanes, which it binds too weakly or not at all. In rev-vdW-DF2, 7 differences between them of over 0.2 eV (0.61 on average) were 25% off, and 100% had the right sign. So rev-vdW-DF2 missed our pass mark (0.2 eV and 25%, with differences under 50% off and 85% right in sign). Trends between faces are barely tested. No measured case had a halogen, a precursor or a large ligand, or was on Mo or a compound.", "That check is of clean faces. Among spectators only two values were checked, water's binding among O on Ru and CO's barrier to burning among O on Rh (with 0.44 of a layer, against the measured 0.5), and the mean absolute error was 0.18 eV (20% of the mean size) in rev-vdW-DF2, 0.33 (37%) in r²SCAN+rVV10, 0.18 (21%) in optB88-vdW and 0.27 (30%) in RPBE. These are too few for a pass.", "A lower arrangement may exist. A fragment that is no step's reactant has seldom had such a start.", "Of 161 random states and tops on covered faces, a search twice as long from another seed found one lower by over 0.1 eV for 29 (18%), by 1.12 eV at most, and only a higher one for 25. It found one for 1 of the 2 that had none.", "In 14 random cases with no spin in the narrower cells, VASP's r²SCAN+rVV10 gave the saddles' heights over their two ends within 0.008 eV of this program's on average (1.0% of their mean size), and 0.04 eV at worst."], "search": "The learned potential PET-MAD relaxed 56 starts, and then 48 changes to the lowest. Some were set aside, as it broke up (51 starts); a spectator broke up (3 starts); it bonded to a spectator (1 start). Another learned potential relaxed the lowest again. DFT relaxed 4 of the proposed structures.", "reaction": "2 H2O(g) → OOH* + 1.5 H2(g)", "its_energy_eV": {"covered": {"rev-vdW-DF2": 4.32, "r²SCAN+rVV10": 4.61, "optB88-vdW": 4.18, "RPBE": 4.67, "range": "0.49 eV, 11% of their mean size (0.43 eV without RPBE)", "signs": "agree"}}, "in_rev-vdW-DF2": {"bonded": "it lies clear of the slab", "bonds_to_the_slab_Å": "none, and the nearest contact is 4.65 Å", "own_bonds_Å": {"O1–O2": 1.43, "O2–H3": 0.98}, "bader_charge_e": -0.48, "bader_charges_e": {"O1": -0.44, "O2": -0.57, "H3": 0.53}, "work_function_eV": {"the_layer_alone": 3.34, "with_it": 3.76}, "moment_of_the_cell_μB": 0.41, "wavenumbers_cm-1": "41 48 86 103 142 173 851 1256 3578", "to_the_nearest_spectators_Å": ["O1–H(l) 1.93", "O1–H(l) 2.00", "O1–H(l) 2.41"], "structure_Å": "O1 0.00 0.00 4.38; O2 -1.35 0.14 4.83; H3 -1.39 -0.52 5.56; H(l) -0.53 -0.54 2.60; H(l) 0.05 1.32 2.88; H(l) 2.36 0.09 3.87"}, "notes": ["On the clean face it relaxed to OH* + O*.", "Some of the clean face's values are from a cell of another width."], "doubts": ["Some of these results are doubtful; see the notes after them."], "notes_on_the_results": {"doubts": ["OOH* has no bond to the surface, but a Bader charge of -0.48 e in rev-vdW-DF2. The energy of such a transfer of charge depends on the cell's area, and these functionals tend to overstate it.", "In rev-vdW-DF2 2 of 4 starts of OOH* didn't stay as they were. The lowest of those became OH* + O*, 5.63 eV below the given state, which may be short-lived."]}, "run_times": ["a search for a fragment's layers with the learned potential PET-MAD (244 atoms): 8,285 s on 16 vCPUs (AMD EPYC).", "anneals by molecular dynamics, and relaxations with a learned potential, and not DFT (164 atoms): 132 s on one shared H100.", "relaxations with a learned potential, and not DFT, 2 runs (164 to 167 atoms): 2 to 4 s each on one shared H100.", "rev-vdW-DF2 relaxation of a slab in our DFT code, 8 runs (164 to 167 atoms): 325 to 1,739 s each on 16 vCPUs (AMD EPYC, Intel Xeon).", "a run of our DFT code that needed more memory, 2 runs (164 to 167 atoms): 313 to 347 s each on 16 vCPUs (AMD EPYC).", "rev-vdW-DF2 single point on a slab in our DFT code, with a search for lower electronic states, 2 runs (164 to 167 atoms): 299 to 529 s each on 32 vCPUs (AMD EPYC).", "a search for a fragment's poses with the learned potential PET-MAD (103 atoms): 160 s on 16 vCPUs (AMD EPYC).", "a search for a fragment's poses among spectators with the learned potential PET-MAD (167 atoms): 1,704 s on 16 vCPUs (AMD EPYC).", "rev-vdW-DF2 single point on a slab in our DFT code, with a search for lower electronic states, 2 runs (164 atoms): 218 to 1,869 s each on 16 vCPUs (Intel Xeon).", "r²SCAN+rVV10 single point on a slab in our DFT code, with a search for lower electronic states (164 atoms): 633 s on 16 vCPUs (Intel Xeon).", "optB88-vdW single point on a slab in our DFT code, with a search for lower electronic states (164 atoms): 138 s on 16 vCPUs (AMD EPYC).", "RPBE single point on a slab in our DFT code, with a search for lower electronic states (164 atoms): 348 s on 16 vCPUs (Intel Xeon).", "rev-vdW-DF2 force constants of an adsorbate by finite differences in our DFT code (167 atoms): 1,181 s on 16 vCPUs (Intel Xeon).", "r²SCAN+rVV10 single point on a slab in our DFT code, with a search for lower electronic states (167 atoms): 294 s on 32 vCPUs (AMD EPYC).", "optB88-vdW single point on a slab in our DFT code, with a search for lower electronic states (167 atoms): 437 s on 32 vCPUs (AMD EPYC).", "RPBE single point on a slab in our DFT code, with a search for lower electronic states (167 atoms): 278 s on 32 vCPUs (Intel Xeon)."]}